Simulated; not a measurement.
{"formula": "Cs2KTlBi2", "space_group": "Ibam", "property": "relaxed structure and formation energy", "method": {"name": "r²SCAN+rVV10", "program": "our DFT code"}, "notes": ["A learned potential took the relaxation's first steps, and DFT finished it. No distortion of lower symmetry was looked for, except any that an order of spins or orbitals brings, so the crystal may be unstable against one.", "The hull is built from a list of measured and predicted phases of these elements, in the same method. Most of those were relaxed by a learned potential and then loosely by DFT, which in a few left the potential's cell as it was.", "Without spin–orbit coupling, which lowers free atoms of Tl, Pb, Bi and Po, the cohesive energy is too high.", "The formation energy is relative to bcc Cs, bcc K, hcp Tl and rhombohedral Bi.", "Our list of phases has no other structure of this formula, so none was compared.", "Without spin–orbit coupling, the gap in r²SCAN+rVV10 of a compound of Pb, Bi or Po can be far wider than the real one, as it is in PbTe and Bi₂Te₃.", "With spin–orbit coupling a gap in r²SCAN+rVV10 is usually too narrow, so it needn't be nearer the real one than the gap without."], "caution": "Some of these results are doubtful; see the notes after them.", "structure": {"cell": {"a": 8.07, "b": 17.053, "c": 7.828}, "sites": [["Cs", "8j", 0.2496, 0.333, 0], ["K", "4a", 0, 0, 0.25], ["Tl", "4b", 0.5, 0, 0.25], ["Bi", "8j", 0.2042, 0.6004, 0]], "relaxed_in": "r²SCAN+rVV10", "before_relaxation": {"source": "a calculated one from the Alexandria database", "space_group": "Ibam", "cell": {"a": 8.289, "b": 17.473, "c": 7.999}, "sites": [["Cs", "8j", 0.2373, 0.3311, 0], ["K", "4a", 0, 0, 0.25], ["Tl", "4b", 0.5, 0, 0.25], ["Bi", "8j", 0.2044, 0.5986, 0]]}}, "values": {"formation_energy_eV_per_atom": -0.467, "energy_above_hull_meV_per_atom": 3, "cohesive_energy_eV_per_atom": 2.12, "band_gap_eV": 0.39, "gap_is_direct": false, "least_direct_gap_eV": 0.46, "density_g_per_cm3": 5.72, "volume_Å3_per_atom": 44.89, "magnetic_order": "none", "formation_energy_with_spin_orbit_eV_per_atom": -0.487, "band_gap_with_spin_orbit_eV": 0.0, "states_at_fermi_level_with_spin_orbit_per_eV_per_atom": null, "dimensions_of_bonding": 3, "is_polar": false, "nearest_neighbours_Å": {"Tl–Bi": 3.08, "K–Bi": 3.53, "Cs–Bi": 3.83}, "neighbours": {"Cs": "6 Bi at 3.83 to 4.57 Å, 2 Tl at 4.00 Å, 2 K at 4.00 Å and 4 Cs (2 at 4.83 and 2 at 4.93 Å)", "K": "4 Bi at 3.53 Å, 2 K at 3.91 Å, 4 Cs at 4.00 Å and 2 Tl at 4.03 Å", "Tl": "4 Bi at 3.08 Å, 2 Tl at 3.91 Å, 4 Cs at 4.00 Å and 2 K at 4.03 Å", "Bi": "2 Tl at 3.08 Å (79° apart), 2 K at 3.53 Å and 6 Cs at 3.83 to 4.57 Å"}, "lowest_mixture_of_other_formulas": [{"formula": "CsTlBi", "space_group": "P4/nmm", "share_of_atoms": 0.5, "formation_energy_eV_per_atom": -0.392, "structure_is_from": "Alexandria"}, {"formula": "CsK2Bi", "space_group": "Fm-3m", "share_of_atoms": 0.333, "formation_energy_eV_per_atom": -0.552, "structure_is_from": "the Materials Project"}, {"formula": "CsBi", "space_group": "P2_1/c", "share_of_atoms": 0.167, "formation_energy_eV_per_atom": -0.541, "structure_is_from": "the Materials Project"}], "energy_above_that_mixture_meV_per_atom": 3}, "notes_on_the_results": {"notes": ["The values with spin–orbit coupling rest on a further run, with no atom moved. All the others leave it out. In our tests on six compounds, our DFT code and VASP differed by 0.01 eV per atom on average in the coupling's effect on the formation energy. Its states at the Fermi level have no value with spin–orbit coupling, since the mesh of k-points doesn't resolve so few.", "With a gap as narrow as this crystal's, r²SCAN+rVV10 can put the wrong valley lowest, as it does in Ge.", "No moments survive from a start with parallel spins.", "The band gap is indirect, from the zone-boundary point k = (0, 1, 0) to Γ. The least direct gap lies at Γ. Here k is in the reciprocal axes of the conventional cell.", "With spin–orbit coupling it has no gap, as the valence and conduction bands touch."], "on_the_method": {"known_error": "On compounds with a large volume per atom in our tests, it missed measured formation enthalpies by 0.06 eV per atom and volumes by 1.7% on average. Its competing phases and elements may have used any of our builds. Put on one zero, their energies agreed within 0.13 meV per atom in nine of ten, but about one magnetic run in fifty ended in another state."}}, "run_times": {"relaxation_and_ground_state": ["The learned potential PET-MAD, first guess at the structure, which DFT may not use (12 atoms): 16 s on 4 vCPUs (AMD EPYC).", "Our DFT code, r²SCAN+rVV10 single point, 4 runs (12 atoms): from 6 s (32 k-points, light settings) to 34 s (16 k-points, spin-polarised) on 4 vCPUs, summing to 57 s.", "Our DFT code, r²SCAN+rVV10 relaxation, 2 runs (12 atoms): 10 s (32 k-points, 7 steps) and 12 s (75 k-points, 2 steps) on 16 vCPUs (Intel Xeon).", "Our DFT code, r²SCAN+rVV10 single point with band energies (12 atoms, 48 k-points, bands at 63 k-points): 18 s on 16 vCPUs (Intel Xeon).", "Our DFT code, r²SCAN+rVV10 single point with band energies (12 atoms, 48 k-points, bands at 8 k-points): 26 s on 4 vCPUs (Intel Xeon).", "Our DFT code, r²SCAN+rVV10+SOC single point with band energies (12 atoms, 32 k-points, bands at 10 k-points): 18 s on 16 vCPUs (Intel Xeon).", "Our DFT code, r²SCAN+rVV10+SOC single point with density of states (12 atoms, 32 k-points, 256-point k-mesh for the density of states): 62 s on 16 vCPUs (Intel Xeon).", "Together these used 39 vCPU-minutes."]}}